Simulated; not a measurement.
{"formula": "Nb2CoIrGe2", "space_group": "Pm", "property": "Bader charges", "method": {"name": "r²SCAN, with Bader's analysis of the density", "program": "our DFT code", "known_error": "In our tests on over 100 crystals, our DFT code's and VASP's mean charges of an element differed by 0.01 e in the median, and by about 0.3 e at most, in perchlorates, where our DFT code's match a calculation with all the electrons."}, "notes": ["Sites are numbered by element in the order of the structure's list, and are given only where an element's atoms differ by 0.05 e or more.", "A Bader charge is not an oxidation state: in a salt it's usually smaller, and in an alloy it also counts how the atoms share the space.", "Our own script averages the atoms' charges, and gives any maximum of the density on a bond between two like atoms of a non-metal or metalloid to those atoms.", "The values leave out spin–orbit coupling.", "The remaining notes are on the crystal's structure and ground state.", "r²SCAN puts the magnetic metals Cr, Fe and Co too low in energy beside many of their compounds, so one that has been made can seem unstable, most of all where that element is among its competing phases.", "In an intermetallic compound, boride, carbide or silicide of a transition metal, the gap in r²SCAN can be too wide as well as too narrow."], "values": {"mean_charges_e": {"Nb": 1.38, "Co": -0.81, "Ir": -1.51, "Ge": -0.21}, "charges_of_unlike_sites_e": {"Nb1": 1.27, "Nb2": 1.38, "Nb3": 1.43, "Nb4": 1.43, "Nb5": 1.37, "Nb6": 1.44, "Nb7": 1.32, "Nb8": 1.38, "Ge1": -0.08, "Ge2": -0.38, "Ge3": -0.19, "Ge4": -0.21, "Ge5": -0.33, "Ge6": -0.22, "Ge7": 0.08, "Ge8": -0.38}, "mean_basin_volumes_Å3": {"Nb": 14.2, "Co": 14.3, "Ir": 22.0, "Ge": 17.4}}, "structure": {"cell": {"a": 7.162, "b": 4.121, "c": 13.682, "beta": 99.77}, "sites": [["Nb", "1a", 0, 0, 0], ["Nb", "1a", 0.2385, 0, 0.7494], ["Nb", "1a", 0.4879, 0, 0.5029], ["Nb", "1a", 0.7459, 0, 0.2416], ["Nb", "1b", 0.0101, 0.5, 0.5055], ["Nb", "1b", 0.2452, 0.5, 0.2411], ["Nb", "1b", 0.5031, 0.5, 0.006], ["Nb", "1b", 0.7644, 0.5, 0.7583], ["Co", "1a", 0.1858, 0, 0.5659], ["Co", "1a", 0.6882, 0, 0.0615], ["Co", "1a", 0.941, 0, 0.8171], ["Co", "1b", 0.186, 0.5, 0.0602], ["Ir", "1a", 0.4336, 0, 0.3097], ["Ir", "1b", 0.438, 0.5, 0.8157], ["Ir", "1b", 0.6881, 0.5, 0.5671], ["Ir", "1b", 0.9363, 0.5, 0.311], ["Ge", "1a", 0.1238, 0, 0.381], ["Ge", "1a", 0.3706, 0, 0.1174], ["Ge", "1a", 0.6351, 0, 0.8803], ["Ge", "1a", 0.8825, 0, 0.631], ["Ge", "1b", 0.1213, 0.5, 0.8796], ["Ge", "1b", 0.367, 0.5, 0.6265], ["Ge", "1b", 0.6244, 0.5, 0.377], ["Ge", "1b", 0.8737, 0.5, 0.1178]], "relaxed_in": "r²SCAN", "starting_structure": "a calculated one from the Open Quantum Materials Database"}, "ground_state": {"method": "r²SCAN", "program": "our DFT code", "energy_above_hull_meV_per_atom": 28, "magnetic_order": "none"}, "run_times": {"this_property": ["Our DFT code, r²SCAN single point with Bader charges (24 atoms, 96 k-points): 69 s on 16 vCPUs (AMD EPYC)."]}}